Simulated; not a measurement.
{"material": "P-6m2 MoC(10-10) on Pnma ZrGe(001)", "family": "joints between two conductors", "design": {"substrate": "ZrGe", "film": "MoC", "fit": 1}, "method": "One abrupt interface between two stoichiometric slabs in vacuum, at 0 K, with the film strained to the substrate. Indices are on the axes of each space group's standard setting. Each crystal was relaxed beforehand in r²SCAN+rVV10 in VASP. The learned potential PET-MAD ranked its faces and endings, and with D3 chose the arrangement, and but for magnetic metals and some other magnets set the film's thinning and inner displacements and each slab's far face, which DFT holds as they are. r²SCAN+rVV10 in our DFT code (PAW, 480 eV, dipole correction) relaxed up to 6 Å on each side of the interface, and the same atoms of each slab alone, for up to three pairs of endings. The values are those of the pair with the highest work of separation less the cost of its two cuts, which is the potential's less what the bare slabs gain in DFT.", "check_against_measurements": {"summary": "The works were compared with published values for 30 pairs. The 6 pairs of solid elements, whose values rest on estimated surface energies, were 0.27 J/m² off (root mean square), but the 24 of a metal on a carbide, nitride or boride, mostly measured as liquid drops and then raised by 28% (the median by which the solid metals' calculated surface energies exceed their liquids' measured surface tensions), were 1.3 J/m² too high on average, and their differences hardly beat predicting none (1.15 against 1.26 J/m²). The work functions of 41 faces, nearly all of elements, were 0.31 eV off, and 0.11 eV too low on average. Works between other compounds, and the distance, are unchecked. About a fifth of the library was added after this comparison: most of its magnets, ordered alloys and semimetals, every crystal of over 24 atoms, and those with Pr, Nd or a noble gas.", "properties": {"work of separation": {"bar": "missed, with an error in a change of 1.18 J/m², against a bar of 0.45 and 1.44 for predicting no change", "least_change_taken_as_resolved": "1.45 J/m²"}, "contact potential": {"bar": "missed, with an error in a change of 0.41 eV, against a bar of 0.30 and 0.82 for predicting no change", "least_change_taken_as_resolved": "0.45 eV"}}}, "warnings": ["Nothing tests how far the two crystals would react in time, or whether this interface could be grown. Other faces, endings or oxygen contents can give very different values."], "substrate": {"formula": "ZrGe", "space_group": "Pnma", "lattice_lengths_A": [7.081, 3.903, 5.399], "face": "(001)", "cells_in_the_ending": 1, "outer_planes_before_relaxing": "ZrGe, ZrGe at 1.2 Å, ZrGe at 2.8 Å", "on_the_relaxed_bare_face": "each element's outermost atom lies at a depth of 0.0 Å for Ge and 0.1 Å for Zr", "bare_work_function_eV": 3.76}, "film": {"formula": "MoC", "space_group": "P-6m2", "lattice_lengths_A": [2.909, 2.909, 2.82], "face": "(10-10)", "cells_in_the_ending": 1, "outer_planes_before_relaxing": "C, Mo at 0.8 Å, C at 2.5 Å", "on_the_relaxed_bare_face": "each element's outermost atom lies at a depth of 0.0 Å for C and 0.6 Å for Mo", "note": "The lattice lengths are the unstrained crystal's, and the bare levels the strained film's.", "bare_work_function_eV": 5.32}, "fit": "10 cells of MoC(10-10) on 3 of ZrGe(001), with [1-21-3] along [1-10], in 82.9 Å² and 160 atoms; the film is strained by +1.4% and −0.4% in the plane and −0.3% along its normal", "values": {"work_of_separation_J_per_m2": 2.88, "shortest_distance_across_A": 2.0, "contact_potential_eV": 1.56}, "standard_errors": {}, "definitions": {"work_of_separation_J_per_m2": "The energy to part the interface into two relaxed slabs, with the film still strained.", "shortest_distance_across_A": "The shortest distance between an atom of the substrate and one of the film.", "contact_potential_eV": "The film's work function less the substrate's, on the bare faces that join."}, "search": ["the learned potential PET-MAD, with D3's dispersion, relaxed 32 placings, and has a work of separation of 3.09 J/m² for this one", "ZrGe ends, before relaxing and in one cell of its face, in ZrGe, ZrGe at 1.2 Å, ZrGe at 2.8 Å", "MoC ends, before relaxing and in one cell of its face, in C, Mo at 0.8 Å, C at 2.5 Å"], "other_endings": [], "bonding": "shortest distance across 2.00 Å (C–Ge, the film's atom first); contacts within 1.17 times their covalent radii and 0.7 Å of both atoms' shortest: C–Ge 6.0 per nm² at 2.00–2.23 Å, C–Zr 13.3 per nm² at 2.08–2.79 Å, Mo–Zr 3.6 per nm² at 2.67–3.08 Å, Mo–Ge 2.4 per nm² at 2.71–2.74 Å", "structure": {"cell_A": [[3.903, 7.081, 0.0], [-7.805, 7.081, 0.0], [0.0, 0.0, 38.4]], "symbols": "Zr Ge Ge Zr Zr Ge Ge Zr Zr Ge Ge Zr Zr Ge Ge Zr Zr Ge Ge Zr Zr Ge Ge Zr Zr Ge Ge Zr Zr Ge Ge Zr Zr Ge Ge Zr Zr Ge Ge Zr Zr Ge Ge Zr Zr Ge Ge Zr Zr Ge Ge Zr Zr Ge Ge Zr Zr Ge Ge Zr Mo C Mo C Mo C Mo C Mo C Mo C Mo C Mo C Mo C Mo C Mo C Mo C Mo C Mo C Mo C Mo C Mo C Mo C Mo C Mo C Mo C Mo C Mo C Mo C Mo C Mo C Mo C Mo C Mo C Mo C Mo C Mo C Mo C Mo C Mo C Mo C Mo C Mo C Mo C Mo C Mo C Mo C Mo C Mo C Mo C Mo C Mo C Mo C Mo C Mo C", "substrate_atoms": 60, "positions_from_the_learned_potential_A": [[-2.92, 9.2, 7.15], [-0.97, 7.36, 7.07], [-0.97, 11.04, 7.68], [-2.92, 12.91, 8.25], [-0.97, 8.38, 9.69], [-2.93, 10.34, 9.73], [-6.83, 6.76, 10.84], [-4.88, 4.81, 10.94], [-2.93, 9.37, 12.35], [-0.98, 7.42, 12.47], [-0.98, 10.96, 13.53], [-2.93, 12.91, 13.64], [-0.97, 8.42, 15.04], [-2.92, 10.25, 15.41], [-6.81, 6.76, 16.13], [-4.82, 4.79, 16.32], [-3.08, 9.4, 18.35], [-1.03, 7.59, 17.96], [-0.82, 10.85, 18.96], [-2.76, 12.77, 18.8], [0.98, 2.12, 7.15], [-4.87, 7.36, 7.07], [-4.87, 11.04, 7.68], [0.98, 5.83, 8.25], [-4.88, 8.38, 9.69], [0.98, 3.26, 9.73], [0.98, 6.76, 10.84], [-4.88, 11.89, 10.94], [0.98, 2.29, 12.35], [-4.88, 7.42, 12.47], [-4.88, 10.96, 13.53], [0.98, 5.83, 13.64], [-4.87, 8.4, 15.03], [0.96, 3.17, 15.34], [0.94, 6.81, 16.19], [-4.91, 11.88, 16.33], [1.01, 2.05, 18.55], [-4.87, 7.42, 17.73], [-5.01, 11.11, 18.99], [0.94, 5.98, 18.93], [0.98, 9.2, 7.15], [2.93, 7.36, 7.07], [-0.97, 3.96, 7.68], [-2.92, 5.83, 8.25], [-0.97, 1.3, 9.69], [-2.93, 3.26, 9.73], [-2.92, 6.76, 10.84], [-0.97, 4.81, 10.94], [0.98, 9.37, 12.35], [2.93, 7.42, 12.47], [-0.98, 3.88, 13.53], [-2.93, 5.83, 13.64], [-0.97, 1.29, 15.04], [-2.89, 3.16, 15.36], [-2.88, 6.81, 16.17], [-0.98, 4.84, 16.31], [1.19, 9.21, 18.26], [3.07, 7.33, 17.77], [-0.9, 3.99, 18.82], [-2.97, 5.94, 18.93], [-4.97, 4.89, 31.33], [-2.05, 10.2, 30.64], [-0.68, 10.56, 28.91], [-1.66, 8.79, 28.07], [-4.97, 4.89, 26.4], [-2.05, 10.2, 25.57], [-0.68, 10.54, 23.87], [-1.66, 8.78, 23.02], [-0.28, 9.11, 21.3], [-2.06, 10.19, 20.52], [-5.75, 7.72, 31.33], [-2.83, 13.03, 30.64], [-5.36, 6.31, 28.91], [-2.44, 11.62, 28.07], [-5.75, 7.73, 26.4], [-2.83, 13.03, 25.57], [-5.36, 6.31, 23.9], [-2.43, 11.6, 23.1], [-4.98, 4.91, 21.42], [-2.84, 13.05, 20.86], [1.27, 3.47, 31.33], [0.29, 1.7, 30.64], [-6.14, 9.14, 28.91], [-7.12, 7.37, 28.07], [1.27, 3.48, 26.4], [0.3, 1.71, 25.57], [-6.14, 9.15, 23.89], [-7.13, 7.39, 23.08], [-5.77, 7.74, 21.39], [0.34, 1.71, 20.62], [-3.02, 8.43, 31.33], [-4.0, 6.66, 30.64], [-2.63, 7.02, 28.91], [-3.61, 5.25, 28.07], [-3.02, 8.43, 26.4], [-4.0, 6.66, 25.57], [-2.64, 7.02, 23.91], [-3.63, 5.23, 23.13], [-2.24, 5.59, 21.53], [-4.02, 6.63, 20.71], [-3.8, 11.26, 31.33], [-4.78, 9.49, 30.64], [-3.41, 9.85, 28.91], [-4.39, 8.08, 28.07], [-3.8, 11.27, 26.4], [-4.78, 9.49, 25.57], [-3.41, 9.84, 23.88], [-4.39, 8.09, 23.05], [-3.02, 8.39, 21.3], [-4.78, 9.47, 20.42], [3.22, 7.01, 31.33], [2.25, 5.24, 30.64], [-4.19, 12.68, 28.91], [-5.17, 10.91, 28.07], [3.22, 7.02, 26.4], [2.25, 5.25, 25.57], [-4.19, 12.68, 23.89], [-5.16, 10.9, 23.06], [-3.78, 11.25, 21.4], [2.28, 5.26, 20.66], [-1.46, 2.76, 31.33], [1.47, 8.07, 30.64], [-1.07, 1.35, 28.91], [1.85, 6.66, 28.07], [-1.46, 2.77, 26.4], [1.47, 8.08, 25.57], [-1.07, 1.36, 23.88], [1.88, 6.68, 23.09], [3.22, 7.04, 21.37], [1.4, 8.04, 20.43], [-2.24, 5.6, 31.33], [-3.22, 3.82, 30.64], [-1.85, 4.18, 28.91], [1.07, 9.49, 28.07], [-2.24, 5.6, 26.4], [-3.22, 3.83, 25.57], [-1.85, 4.16, 23.9], [1.07, 9.48, 22.98], [-1.45, 2.74, 21.28], [-3.21, 3.87, 20.53], [0.49, 6.3, 31.33], [-0.49, 4.53, 30.64], [0.88, 4.89, 28.91], [-0.1, 3.12, 28.07], [0.49, 6.31, 26.4], [-0.49, 4.54, 25.57], [0.89, 4.89, 23.91], [-0.1, 3.12, 23.04], [1.28, 3.47, 21.4], [-0.46, 4.6, 20.67], [-0.29, 9.14, 31.33], [-1.27, 7.37, 30.64], [0.1, 7.72, 28.91], [-0.88, 5.95, 28.07], [-0.29, 9.14, 26.4], [-1.27, 7.37, 25.57], [0.1, 7.74, 23.9], [-0.88, 5.95, 23.17], [0.46, 6.34, 21.52], [-1.32, 7.25, 20.62]], "relaxed_positions_A": [[-2.92, 9.2, 7.15], [-0.97, 7.36, 7.07], [-0.97, 11.04, 7.68], [-2.92, 12.91, 8.25], [-0.97, 8.38, 9.69], [-2.93, 10.34, 9.73], [-6.83, 6.76, 10.84], [-4.88, 4.81, 10.94], [-2.93, 9.37, 12.35], [-0.98, 7.42, 12.47], [-0.98, 10.96, 13.53], [-2.93, 12.91, 13.64], [-0.99, 8.39, 15.03], [-2.94, 10.26, 15.38], [-6.82, 6.77, 16.13], [-4.87, 4.83, 16.33], [-3.06, 9.43, 18.4], [-1.05, 7.57, 17.82], [-0.81, 10.89, 18.97], [-2.8, 12.76, 18.82], [0.98, 2.12, 7.15], [-4.87, 7.36, 7.07], [-4.87, 11.04, 7.68], [0.98, 5.83, 8.25], [-4.88, 8.38, 9.69], [0.98, 3.26, 9.73], [0.98, 6.76, 10.84], [-4.88, 11.89, 10.94], [0.98, 2.29, 12.35], [-4.88, 7.42, 12.47], [-4.88, 10.96, 13.53], [0.98, 5.83, 13.64], [-4.9, 8.4, 15.05], [0.94, 3.2, 15.32], [0.95, 6.81, 16.18], [-4.92, 11.91, 16.35], [0.94, 2.13, 18.49], [-4.92, 7.47, 17.79], [-5.03, 11.13, 19.03], [0.93, 5.99, 18.91], [0.98, 9.2, 7.15], [2.93, 7.36, 7.07], [-0.97, 3.96, 7.68], [-2.92, 5.83, 8.25], [-0.97, 1.3, 9.69], [-2.93, 3.26, 9.73], [-2.92, 6.76, 10.84], [-0.97, 4.81, 10.94], [0.98, 9.37, 12.35], [2.93, 7.42, 12.47], [-0.98, 3.88, 13.53], [-2.93, 5.83, 13.64], [-0.98, 1.28, 15.05], [-2.92, 3.17, 15.36], [-2.95, 6.81, 16.16], [-1.0, 4.88, 16.33], [1.15, 9.23, 18.25], [3.03, 7.34, 17.78], [-0.97, 4.02, 18.86], [-3.0, 5.98, 18.93], [-4.98, 4.92, 31.34], [-2.05, 10.23, 30.65], [-0.69, 10.59, 28.92], [-1.67, 8.82, 28.08], [-4.98, 4.93, 26.41], [-2.05, 10.24, 25.58], [-0.69, 10.58, 23.89], [-1.66, 8.82, 23.05], [-0.3, 9.16, 21.33], [-2.05, 10.26, 20.53], [-5.76, 7.76, 31.34], [-2.83, 13.07, 30.65], [-5.37, 6.34, 28.92], [-2.45, 11.65, 28.08], [-5.76, 7.76, 26.41], [-2.83, 13.07, 25.58], [-5.37, 6.35, 23.91], [-2.44, 11.64, 23.1], [-4.97, 4.95, 21.45], [-2.85, 13.1, 20.88], [1.26, 3.51, 31.34], [0.29, 1.74, 30.65], [-6.15, 9.18, 28.92], [-7.13, 7.41, 28.08], [1.26, 3.51, 26.41], [0.29, 1.74, 25.58], [-6.15, 9.18, 23.9], [-7.14, 7.42, 23.08], [-5.78, 7.78, 21.4], [0.33, 1.76, 20.63], [-3.03, 8.46, 31.34], [-4.01, 6.69, 30.65], [-2.64, 7.05, 28.92], [-3.62, 5.28, 28.08], [-3.03, 8.47, 26.41], [-4.0, 6.7, 25.58], [-2.64, 7.06, 23.92], [-3.62, 5.28, 23.14], [-2.24, 5.62, 21.54], [-4.01, 6.68, 20.77], [-3.81, 11.3, 31.34], [-4.79, 9.52, 30.65], [-3.42, 9.88, 28.92], [-4.4, 8.11, 28.08], [-3.81, 11.3, 26.41], [-4.79, 9.53, 25.58], [-3.42, 9.88, 23.89], [-4.4, 8.12, 23.05], [-3.03, 8.44, 21.32], [-4.77, 9.54, 20.45], [3.22, 7.05, 31.34], [2.24, 5.28, 30.65], [-4.2, 12.72, 28.92], [-5.18, 10.95, 28.08], [3.22, 7.05, 26.41], [2.24, 5.28, 25.58], [-4.2, 12.72, 23.9], [-5.17, 10.94, 23.07], [-3.79, 11.28, 21.43], [2.27, 5.31, 20.68], [-1.47, 2.8, 31.34], [1.46, 8.11, 30.65], [-1.08, 1.39, 28.92], [1.84, 6.7, 28.08], [-1.47, 2.8, 26.41], [1.46, 8.11, 25.58], [-1.08, 1.39, 23.89], [1.87, 6.71, 23.09], [3.21, 7.07, 21.38], [1.35, 8.1, 20.44], [-2.25, 5.63, 31.34], [-3.22, 3.86, 30.65], [-1.86, 4.22, 28.92], [1.06, 9.53, 28.08], [-2.25, 5.64, 26.41], [-3.22, 3.87, 25.58], [-1.86, 4.2, 23.91], [1.07, 9.53, 23.01], [-1.46, 2.78, 21.31], [-3.2, 3.93, 20.6], [0.48, 6.34, 31.34], [-0.49, 4.57, 30.65], [0.87, 4.93, 28.92], [-0.11, 3.16, 28.08], [0.48, 6.34, 26.41], [-0.49, 4.57, 25.58], [0.88, 4.92, 23.91], [-0.09, 3.15, 23.06], [1.27, 3.52, 21.4], [-0.45, 4.62, 20.7], [-0.3, 9.17, 31.34], [-1.27, 7.4, 30.65], [0.09, 7.76, 28.92], [-0.89, 5.99, 28.08], [-0.3, 9.18, 26.41], [-1.27, 7.41, 25.58], [0.09, 7.78, 23.91], [-0.88, 5.99, 23.18], [0.46, 6.36, 21.51], [-1.34, 7.3, 20.74]], "largest_force_eV_per_A": 0.068}, "run_times": ["structure search with the learned potential PET-MAD and D3 (160 atoms): 178 s on 16 vCPUs (Intel Xeon).", "r²SCAN+rVV10 relaxation of a slab in our DFT code, 3 runs (60 to 160 atoms): 145 to 774 s each on 16 vCPUs (Intel Xeon).", "r²SCAN+rVV10 single point of a slab in our DFT code, 3 runs (60 to 160 atoms): 80 to 291 s each on 16 vCPUs (AMD EPYC, Intel Xeon)."]}